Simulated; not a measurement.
{"formula": "LaPt2In2", "space_group": "I4/mmm", "property": "plasma frequency and Fermi velocity", "method": {"name": "r²SCAN", "program": "The DFT code and BoltzTraP2 26.3.1", "known_error": "In our tests on 28 metals, its plasma frequencies missed the measured ones by 13% in the median and were mostly too high, most of all in the magnets Fe and FeSn, at 1.7 and 2.6 times the measured."}, "notes": ["BoltzTraP2 interpolated the bands from 180 irreducible k-points. The sums over the Fermi surface are at 300 K, without spin–orbit coupling. The plasma frequency is Drude's, unscreened. All electrons are taken to have one mean free path λ, which isn't calculated. Correlations that make electrons heavier are left out."], "values": {"plasma_frequency_eV": 5.4, "rms_fermi_velocity_1e5_m_per_s": 6.19, "resistivity_times_mean_free_path_1e-16_ohm_m2": 11.0, "lowest_plasma_frequency_eV": 4.69, "highest_plasma_frequency_eV": 5.71, "resistivity_times_mean_free_path_along_best_axis_1e-16_ohm_m2": 9.62, "resistivity_times_mean_free_path_along_worst_axis_1e-16_ohm_m2": 15.5}, "structure": {"cell": {"a": 4.324, "c": 12.114}, "sites": [["La", "2a", 0, 0, 0], ["Pt", "4e", 0, 0, 0.3911], ["In", "4d", 0, 0.5, 0.25]], "relaxed_in": "r²SCAN", "starting_structure": "a calculated one from the Alexandria database"}, "ground_state": {"method": "r²SCAN", "program": "dft", "energy_above_hull_meV_per_atom": 25, "magnetic_order": "none"}, "notes_on_the_results": {"notes": ["The plasma frequency is 5.71 eV in the ab plane and 4.69 along c, with a root mean square of 5.40. On their own k-mesh, these sums have 0.66 states per eV and atom at the Fermi level.", "The resistivity times λ is 9.62 × 10⁻¹⁶ Ω m² in the ab plane and 15.5 along c, with a harmonic mean of 11.0.", "The remaining notes are on the crystal's structure and ground state.", "The crystal lies 25 meV per atom above another structure of this formula, one built by analogy with a form of PrPt₂In₂, in space group P2_1/m."]}, "run_times": {"this_property": ["r²SCAN single point with band energies, 3 runs (5 atoms, 400 k-points): from 10 s (bands at 87 k-points) to 18 s (bands at 320 k-points) on 4 vCPUs (Intel Xeon), summing to 42 s.", "BoltzTraP2, band interpolation and Boltzmann transport, 2 runs (5 atoms, 5 bands): 8 s (87 irreducible k-points) and 9 s (180 irreducible k-points) on 4 vCPUs (AMD EPYC).", "Together these used 3.9 vCPU-minutes."]}}